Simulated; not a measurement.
{"formula": "BaSrTa2O7", "space_group": "Immm", "property": "quasiparticle band gap", "method": {"name": "G₀W₀ from r²SCAN, without phonons or spin–orbit coupling, but for the values that name the coupling", "program": "dft", "known_error": "In our tests on 47 oxides of early transition metals, G₀W₀ from r²SCAN was nearly always too wide: by 0.3 eV on average against ten band gaps, and by 1.2 against 37 edges of absorption. With Ti, V or Cr that is probably partly because our basis is incomplete."}, "notes": ["For the gap with spin–orbit coupling, each band edge is moved as the coupling moves it in r²SCAN.", "Excitons absorb light below this gap: by some tens of meV in a covalent semiconductor, by up to several tenths of an eV in an oxide, and by 1 to 4 eV where molecular ions or separate groups, such as NO₂⁻ or VO₄³⁻, hold them.", "The DFT code gives the quasiparticle levels, and our own scripts extrapolate them in plane waves and k-points and interpolate them onto a denser mesh of k-points.", "Coordinates of k are in the reciprocal axes of the conventional cell."], "caution": "Some of these results are doubtful; see the notes after them.", "values": {"band_gap_eV": 4.22, "gap_type": "indirect", "valence_top_at": "zone-boundary point k = (0.5, 0, 0.5)", "conduction_bottom_at": "Γ", "least_direct_gap_eV": 4.72, "least_direct_gap_at": "Γ", "numerical_error_eV": 0.08, "quasiparticle_weight_at_valence_top": 0.76, "quasiparticle_weight_at_conduction_bottom": 0.82, "gap_between_the_same_states_in_r²SCAN_eV": 2.75, "gap_between_the_same_states_with_bare_exchange_eV": 12.8, "band_gap_with_spin_orbit_eV": 4.2, "least_direct_gap_with_spin_orbit_eV": 4.68}, "structure": {"cell": {"a": 3.993, "b": 7.838, "c": 20.294}, "sites": [["Ba", "4i", 0, 0, 0.2378], ["Sr", "2a", 0, 0, 0], ["Sr", "2d", 0.5, 0, 0.5], ["Ta", "8l", 0, 0.2519, 0.3972], ["O", "4h", 0, 0.2129, 0.5], ["O", "4i", 0, 0, 0.3877], ["O", "4j", 0.5, 0, 0.0795], ["O", "8l", 0, 0.2464, 0.0924], ["O", "8l", 0, 0.2964, 0.3072]], "relaxed_in": "r²SCAN", "starting_structure": "a measured one from the Crystallography Open Database"}, "ground_state": {"method": "r²SCAN", "program": "dft", "energy_above_hull_meV_per_atom": 0, "band_gap_eV": 2.74, "band_gap_with_spin_orbit_eV": 2.73, "magnetic_order": "none"}, "notes_on_the_results": {"notes": ["In r²SCAN the conduction-band bottom is at the zone-boundary point k = (0, 0, 1), where G₀W₀'s band is too near its own bottom to tell which is lower.", "On 25 k-points, with the screening and the empty bands cut off at 100 eV, G₀W₀'s gap is an unconverged 3.83 eV. Extrapolating the mesh, from 9 and 25 points, changes that by −0.01 eV. Extrapolating the basis, by runs with harder PAW files and cutoffs of up to 260 eV on a coarser mesh, and by a remainder that is fitted to higher cutoffs in small cells, changes it by +0.39 eV. An edge lies between the mesh's points, where the correction is interpolated. The numerical error is about ±0.08 eV, mostly from the basis.", "Spin–orbit coupling changes r²SCAN's gap by under 0.02 eV."]}, "run_times": {"this_property": ["G₀W₀@r²SCAN quasiparticle energies with their ground state, 3 runs (22 atoms): from 23 s (4 k-points, 809 bands, 100 eV screening cutoff) to 61 s (4 k-points, 892 bands, 105 eV screening cutoff) on 4 vCPUs (AMD EPYC), summing to 2.1 min.", "G₀W₀@r²SCAN quasiparticle energies with their ground state, 2 runs (22 atoms): 56 s (4 k-points, 1,644 bands, 165 eV screening cutoff) and 83 s (25 k-points, 809 bands, 100 eV screening cutoff) on 16 vCPUs.", "G₀W₀@r²SCAN quasiparticle energies with their ground state (22 atoms, 4 k-points, 3,139 bands, 260 eV screening cutoff): 96 s on 60 vCPUs (Intel Xeon).", "r²SCAN single point with band energies (22 atoms, 36 k-points, bands at 9 k-points): 15 s on 4 vCPUs (AMD EPYC).", "r²SCAN+SOC single point with band energies (22 atoms, 36 k-points, with a search for the band edges over many further k-points): 26 s on 16 vCPUs (AMD EPYC).", "Together these used 2.5 vCPU-hours."]}}